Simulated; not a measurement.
{"formula": "CaGdAgS3", "space_group": "C2/m", "property": "relaxed structure and formation energy", "method": {"name": "r²SCAN", "program": "dft", "known_error": "On compounds other than oxides and halides in our tests, it missed measured formation enthalpies by 0.06 eV per atom and volumes by 1.6% on average. Its competing phases and elements may have used any of our builds. Put on one zero, their energies agreed within 0.13 meV per atom in nine of ten, but about one magnetic run in fifty ended in another state."}, "notes": ["A learned potential took the relaxation's first steps, and DFT finished it. No distortion of lower symmetry was looked for, except any that an order of spins or orbitals brings, so the crystal may be unstable against one.", "The hull is built from a list of measured and predicted phases of these elements, in the same method. Most of those were relaxed by a learned potential and then loosely by DFT, which in a few left the potential's cell as it was.", "In our tests the cohesive energies of 22 transition metals missed by 0.4 eV per atom on average, and a compound carries its elements' errors in proportion.", "A label such as S1 counts that element's sites, in the structure's order.", "Our list of phases has no other structure of this formula, so none was compared.", "r²SCAN can choose the wrong magnetic order, or give one to a crystal that really has none."], "structure": {"cell": {"a": 17.312, "b": 3.902, "c": 8.203, "beta": 104.01}, "sites": [["Ag", "4i", 0.0247, 0, 0.7139], ["Ca", "4i", 0.3698, 0, 0.9291], ["Gd", "4i", 0.3351, 0, 0.4083], ["S", "2a", 0, 0, 0], ["S", "2d", 0, 0.5, 0.5], ["S", "4i", 0.1709, 0, 0.3516], ["S", "4i", 0.1815, 0, 0.8359]], "relaxed_in": "r²SCAN", "before_relaxation": {"source": "a calculated one from the Open Quantum Materials Database", "space_group": "C2/m", "cell": {"a": 17.406, "b": 3.908, "c": 8.195, "beta": 103.8}, "sites": [["Ag", "4i", 0.0281, 0, 0.7152], ["Ca", "4i", 0.3706, 0, 0.9285], ["Gd", "4i", 0.3351, 0, 0.4083], ["S", "2a", 0, 0, 0], ["S", "2d", 0, 0.5, 0.5], ["S", "4i", 0.1715, 0, 0.3517], ["S", "4i", 0.1823, 0, 0.8377]]}}, "values": {"formation_energy_eV_per_atom": -1.794, "energy_above_hull_meV_per_atom": 46, "cohesive_energy_eV_per_atom": 4.77, "band_gap_eV": 0.99, "gap_is_direct": false, "least_direct_gap_eV": 1.01, "density_g_per_cm3": 4.96, "volume_Å3_per_atom": 22.4, "magnetic_order": "antiferromagnetic", "kind_of_order_is_decided_in_this_method": true, "net_moment_μB_per_formula_unit": 0.0, "dimensions_of_bonding": 3, "is_polar": false, "nearest_neighbours_Å": {"Ag–S": 2.48, "Gd–S": 2.76, "Ca–S": 2.93}, "neighbours": {"Ag": "5 S (4 at 2.48 to 2.66 and 1 at 3.30 Å), 1 Ag at 3.41 Å and 2 Gd at 3.45 Å", "Ca": "7 S at 2.93 to 3.16 Å", "Gd": "6 S (2 at 2.76, 2 at 2.77 and 2 at 2.79 Å) and 2 Ag at 3.45 Å [GdS₆ octahedron, angles 85 to 97°]", "S1": "2 Ag at 2.48 Å (180° apart) and 4 Ca at 2.93 Å", "S2": "4 Ag at 2.59 Å and 2 Gd at 2.77 Å", "S3": "3 Gd (1 at 2.77 and 2 at 2.79 Å), 2 Ca at 2.97 Å and 1 Ag at 3.30 Å", "S4": "1 Ag at 2.66 Å, 2 Gd at 2.76 Å and 3 Ca (2 at 3.02 and 1 at 3.16 Å)"}, "shortest_distances_of_other_pairs_Å": {"Ag–Ca": 3.62, "Ca–Ca": 3.9, "Gd–Gd": 3.9}, "lowest_mixture_of_other_formulas": [{"formula": "GdAgS2", "space_group": "P4_32_12", "share_of_atoms": 0.667, "formation_energy_eV_per_atom": -1.529, "structure_is_from": "the Materials Project"}, {"formula": "CaS", "space_group": "Fm-3m", "share_of_atoms": 0.333, "formation_energy_eV_per_atom": -2.461, "structure_is_from": "the Materials Project"}], "energy_above_that_mixture_meV_per_atom": 46}, "notes_on_the_results": {"notes": ["Through its 5 S, Ag shares edges with 1 Ag, 4 Ca and 4 Gd, and corners with 5 Ag (Ag–S–Ag 98 to 180°), 1 Ca and 1 Gd. Through its 7 S, Ca shares faces with 2 Ca, edges with 4 Ag, 3 Ca and 4 Gd, and corners with 1 Ag, 2 Ca and 4 Gd. Through its 6 S, Gd shares edges with 4 Ag, 4 Ca and 4 Gd, and corners with 1 Ag, 4 Ca and 1 Gd (Gd–S–Gd 180°).", "The formation energy is relative to fcc Ag, fcc Ca, ferromagnetic hcp Gd and orthorhombic S₈.", "The band gap is indirect, from Γ to the zone-boundary point k = (1, 0, 0). The least direct gap lies at the zone-boundary point k = (1, 0, 0). Here k is in the reciprocal axes of the conventional cell.", "At its size, the gap in r²SCAN is typically 20 to 40% too narrow, by our tests, and can be under half the real one."]}, "run_times": {"relaxation_and_ground_state": ["The learned potential PET-OMat, first guess at the structure, which DFT may not use (12 atoms): 7 s on 4 vCPUs (AMD EPYC).", "r²SCAN single point, 4 runs (12 atoms, spin-polarised): from 30 s (36 k-points) to 54 s (80 k-points, light settings) on 4 vCPUs (Intel Xeon), summing to 2.8 min.", "r²SCAN single point, 11 runs (spin-polarised): from 10 s (24 atoms, 40 k-points, light settings) to 41 s (12 atoms, 160 k-points) on 16 vCPUs, summing to 5.3 min.", "r²SCAN relaxation (12 atoms, 80 k-points, spin-polarised, 5 steps): 20 s on 16 vCPUs (Intel Xeon).", "r²SCAN single point with band energies, 2 runs (12 atoms, 160 k-points, spin-polarised): 27 s (bands at 22 k-points) and 55 s (bands at 156 k-points) on 16 vCPUs (Intel Xeon).", "Together these used 2.1 vCPU-hours."]}}